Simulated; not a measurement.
{"formula": "Ca2InAlSe5", "space_group": "Cmc2_1", "property": "phonon spectrum", "method": {"name": "harmonic phonons by finite displacements in r²SCAN+rVV10", "program": "The DFT code for the forces and phonopy 4.13 for the dynamical matrices, with our own scripts for the force constants, their interpolation and the sums", "known_error": "In our tests of r²SCAN on insulators without moments, the highest optical frequency at Γ, without any longitudinal shift, was typically 1.3% from the measured one (91 crystals) and the entropy at 298 K 1.2% (62), with nine in ten within about 6 and 4%, but one soft polar mode was 30% too low. Those tests had phonopy's usual interpolation, and not this one, which hasn't been tested against measurement. It's least sure for the softest sound waves, which it can make too stiff or too soft, and so for the displacements, above all in layers, chains or molecules."}, "notes": ["The force constants are from frozen waves at 6 distinct wavevectors, on a superlattice that is at least 7 Å across.", "The LO–TO splitting is from Born charges and ε∞ found by perturbation theory with r²SCAN.", "The optical frequencies at Γ are without the shift of the longitudinal modes.", "On a superlattice under 10 Å across the displacements may be off by 5% or more, since it has few of the long waves on which they rest.", "The sums over the modes are given whether or not the crystal survives to each temperature, and leave out anharmonicity and thermal expansion.", "An instability between the calculated wavevectors could be missed, as could a weak one to a uniform strain.", "The Debye temperature is that of a Debye spectrum with the same mean frequency, and can lie far from the usual one, which rests on the sound waves.", "Wavevectors q are in the reciprocal axes of the conventional cell. After ≡ comes the shortest equivalent one.", "The remaining notes are on the crystal's structure and ground state.", "The gap in r²SCAN+rVV10 is typically 20 to 30% too narrow, by our tests."], "structure": {"cell": {"a": 3.936, "b": 17.817, "c": 12.493}, "sites": [["Ca", "4a", 0, 0.1085, 0], ["Ca", "4a", 0, 0.1259, 0.3525], ["In", "4a", 0, 0.2141, 0.6382], ["Al", "4a", 0, 0.4402, 0.2378], ["Se", "4a", 0, 0.0447, 0.628], ["Se", "4a", 0, 0.2821, 0.9887], ["Se", "4a", 0, 0.3114, 0.2929], ["Se", "4a", 0, 0.3608, 0.6705], ["Se", "4a", 0, 0.5026, 0.4018]], "relaxed_in": "r²SCAN+rVV10", "starting_structure": "a calculated one from the Alexandria database"}, "values": {"has_imaginary_modes": false, "highest_frequency_cm-1": 435, "optical_frequencies_at_gamma_cm-1": [35, 44, 56, 62, 63, 66, 66, 67, 75, 75, 81, 81, 84, 89, 93, 97, 98, 104, 112, 113, 123, 130, 133, 137, 140, 141, 144, 146, 149, 149, 155, 158, 160, 164, 167, 169, 175, 179, 188, 188, 195, 195, 204, 209, 217, 322, 325, 343, 346, 421, 433], "highest_longitudinal_frequency_at_gamma_cm-1": 434, "frequencies_at_zone_boundary_cm-1": {"q = (1, 0, 0) ≡ (0, 1, 0)": [24, 34, 36, 39, 43, 46, 50, 58, 67, 70, 71, 71, 75, 79, 80, 87, 89, 91, 93, 101, 104, 104, 111, 119, 123, 130, 134, 142, 143, 151, 152, 152, 154, 154, 156, 160, 165, 169, 173, 180, 181, 196, 197, 202, 204, 206, 215, 219, 322, 325, 356, 358, 420, 435], "q = (1, 0, 1/2) ≡ (0, 1, 1/2)": [25, 25, 39, 39, 45, 45, 56, 56, 60, 60, 78, 78, 81, 81, 87, 87, 87, 87, 99, 99, 105, 105, 109, 109, 126, 126, 140, 140, 141, 141, 150, 150, 155, 155, 161, 161, 166, 166, 180, 180, 188, 188, 200, 200, 206, 206, 216, 216, 324, 324, 354, 354, 429, 429], "q = (0, 0, 1/2)": [26, 26, 31, 31, 44, 44, 60, 60, 64, 64, 76, 76, 82, 82, 83, 83, 87, 87, 99, 99, 104, 104, 122, 122, 126, 126, 140, 140, 142, 142, 151, 151, 152, 152, 164, 164, 166, 166, 178, 178, 186, 186, 192, 192, 205, 205, 218, 218, 324, 324, 344, 344, 432, 432], "q = (1/2, 1/2, 0)": [59, 64, 66, 67, 76, 76, 78, 80, 83, 86, 87, 91, 93, 100, 103, 106, 112, 115, 117, 118, 121, 121, 123, 124, 127, 129, 135, 135, 139, 141, 148, 156, 159, 171, 172, 172, 176, 178, 179, 181, 183, 184, 196, 202, 206, 206, 216, 224, 330, 330, 356, 364, 396, 396], "q = (1/2, 1/2, 1/2)": [62, 62, 68, 68, 76, 76, 78, 78, 85, 85, 89, 89, 98, 98, 106, 106, 112, 112, 116, 116, 121, 121, 124, 124, 128, 128, 135, 135, 139, 139, 149, 149, 167, 167, 173, 173, 175, 175, 181, 181, 184, 184, 199, 199, 209, 209, 217, 217, 330, 330, 360, 360, 396, 396]}, "dispersion_cm-1": {"(ζ, 0, 0)": {"ζ = 0": [0, 0, 0, 35, 44, 56, 62, 63, 66, 66, 67, 75, 75, 81, 81, 85, 89, 93, 97, 102, 104, 112, 113, 123, 130, 134, 137, 140, 141, 145, 146, 149, 153, 155, 158, 160, 164, 169, 175, 179, 188, 188, 195, 195, 204, 209, 215, 217, 322, 343, 345, 346, 421, 433], "ζ = 1/2*": [59, 63, 66, 67, 76, 77, 79, 79, 84, 86, 88, 89, 92, 100, 101, 110, 111, 114, 117, 118, 121, 122, 122, 124, 128, 129, 131, 135, 139, 143, 148, 156, 159, 170, 171, 173, 177, 177, 180, 181, 183, 184, 196, 202, 206, 206, 216, 224, 330, 330, 356, 364, 396, 397], "ζ = 1": [24, 34, 36, 39, 43, 46, 50, 58, 67, 70, 71, 71, 75, 79, 80, 87, 89, 91, 93, 101, 104, 104, 111, 119, 123, 130, 134, 142, 143, 151, 152, 152, 154, 154, 156, 160, 165, 169, 173, 180, 181, 196, 197, 202, 204, 206, 215, 219, 322, 325, 356, 358, 420, 435]}, "(0, ζ, 0)": {"ζ = 0": [0, 0, 0, 35, 44, 56, 63, 63, 66, 67, 68, 75, 75, 81, 84, 86, 89, 93, 97, 98, 104, 112, 113, 123, 130, 133, 137, 141, 141, 145, 149, 149, 153, 155, 158, 164, 167, 169, 173, 179, 186, 188, 193, 195, 203, 209, 212, 222, 322, 325, 345, 362, 421, 434], "ζ = 1/2*": [19, 21, 29, 41, 46, 46, 51, 56, 67, 68, 72, 73, 80, 82, 83, 86, 89, 91, 95, 100, 100, 109, 112, 122, 128, 133, 133, 140, 144, 148, 150, 151, 152, 155, 159, 162, 165, 168, 173, 180, 183, 192, 196, 198, 203, 207, 214, 221, 322, 325, 350, 361, 420, 435], "ζ = 1": [24, 34, 36, 39, 43, 46, 50, 58, 67, 70, 71, 71, 75, 79, 80, 87, 89, 91, 93, 101, 104, 104, 111, 119, 123, 130, 134, 142, 143, 151, 152, 152, 154, 154, 156, 160, 165, 169, 173, 180, 181, 196, 197, 202, 204, 206, 215, 219, 322, 325, 356, 358, 420, 435]}, "(0, 0, ζ)": {"ζ = 0": [0, 0, 0, 41, 44, 56, 62, 64, 66, 67, 67, 75, 78, 81, 81, 84, 89, 95, 97, 98, 104, 112, 113, 123, 130, 133, 139, 140, 144, 145, 146, 149, 149, 155, 160, 164, 167, 168, 175, 177, 186, 188, 192, 195, 204, 208, 217, 219, 322, 325, 343, 346, 430, 433], "ζ = 1/4*": [14, 17, 23, 37, 40, 56, 57, 62, 67, 68, 73, 73, 78, 79, 84, 85, 86, 94, 96, 99, 102, 110, 117, 123, 127, 132, 135, 142, 144, 144, 147, 150, 153, 154, 162, 165, 166, 167, 176, 177, 186, 187, 192, 194, 203, 207, 217, 219, 323, 324, 343, 345, 431, 432], "ζ = 1/2": [26, 26, 31, 31, 44, 44, 60, 60, 64, 64, 76, 76, 82, 82, 83, 83, 87, 87, 99, 99, 104, 104, 122, 122, 126, 126, 140, 140, 142, 142, 151, 151, 152, 152, 164, 164, 166, 166, 178, 178, 186, 186, 192, 192, 205, 205, 218, 218, 324, 324, 344, 344, 432, 432]}}, "density_of_states": {"bin_width_cm-1": 25, "percent_of_modes": [0, 4, 10, 15, 14, 14, 13, 12, 7, 0, 0, 0, 0, 5, 2, 1, 2, 1]}, "mean_frequency_cm-1": 154, "mean_frequency_by_element_cm-1": {"Ca": 144, "In": 113, "Al": 316, "Se": 134}, "debye_temperature_of_the_mean_frequency_K": 295, "widest_gap_cm-1": 97, "branch_groups": [{"branches": 48, "range_cm-1": [0, 225], "kinetic_energy_percent": {"Se": 60, "Ca": 25, "In": 12}}, {"branches": 4, "range_cm-1": [322, 364], "kinetic_energy_percent": {"Al": 80, "Se": 18}}, {"branches": 2, "range_cm-1": [396, 435], "kinetic_energy_percent": {"Al": 82, "Se": 17}}], "zero_point_energy_meV_per_atom": 28.6, "vibrational_free_energy_meV_per_atom": {"50 K": 28, "100 K": 23, "200 K": 1, "298 K": -32, "600 K": -177, "1000 K": -428}, "vibrational_entropy_J_per_K_mol_atoms": {"50 K": 4.8, "100 K": 14.0, "200 K": 27.7, "298 K": 36.9, "600 K": 53.8, "1000 K": 66.4}, "isochoric_heat_capacity_J_per_K_mol_atoms": {"50 K": 9.0, "100 K": 17.0, "200 K": 22.1, "298 K": 23.5, "600 K": 24.6, "1000 K": 24.8}, "isochoric_specific_heat_at_298_K_J_per_g_K": 0.344, "mean_on_site_force_constant_N_per_m": {"Ca": 55, "In": 107, "Al": 178, "Se": 103}, "rms_displacement_along_one_axis_at_298_K_Å": {"Ca": 0.128, "In": 0.111, "Al": 0.103, "Se": 0.108}, "rms_displacement_along_one_axis_at_0_K_Å": {"Ca": 0.059, "In": 0.042, "Al": 0.052, "Se": 0.045}, "rms_displacement_by_axis_at_298_K_Å": {"Ca": {"a": 0.104, "b": 0.136, "c": 0.142}, "In": {"a": 0.094, "b": 0.119, "c": 0.118}, "Al": {"a": 0.093, "b": 0.112, "c": 0.102}, "Se": {"a": 0.103, "b": 0.112, "c": 0.109}}}, "ground_state": {"method": "r²SCAN+rVV10", "program": "dft", "energy_above_hull_meV_per_atom": 36, "magnetic_order": "none"}, "notes_on_the_results": {"notes": ["For the interpolation, each force constant, apart from the dipoles' part, which is summed by Ewald's method, is shared among its pair's periodic images, with weights that fall as the seventh power of their distance, and the shares are then adjusted to meet Born and Huang's conditions of rotational invariance and zero stress. That leaves the modes at the superlattice's own wavevectors as they were calculated.", "The zone's boundary is listed only where a wave doubles the cell. The softest mode there has 65% of its kinetic energy on Se and 23% on Ca. Ca moves furthest.", "The dispersion's lines are in the reciprocal axes of the conventional cell, and run from Γ up to the wave that doubles the primitive cell. A point with * is interpolated, which is least sure for the lowest branches, and can make a real mode imaginary, or an imaginary one real. At ζ = 0 the longitudinal modes have their shift for that direction. On a superlattice under 10 Å across, a low mode with * can be off by half or more, as one was in our test of HfVGe."]}, "run_times": {"this_property": ["r²SCAN+rVV10 single point, 145 runs: from 14 s (18 atoms, 80 k-points) to 2.8 min (36 atoms, 40 k-points) on 16 vCPUs, summing to 2.3 h.", "r²SCAN DFPT permittivity and Born charges with their ground state (18 atoms, 40 k-points, 120-point k-mesh for the density and further k-points of its own for the field's response): 2.6 min on 16 vCPUs (Intel Xeon).", "phonopy, phonon spectrum and thermal properties from given force constants (18 atoms): 4 s on 4 vCPUs (AMD EPYC).", "phonopy, phonon spectrum and thermal properties from given force constants (18 atoms): 30 s on 1 vCPU (Intel Xeon).", "phonopy, phonon density of states from given force constants (18 atoms): 8 s on 1 vCPU (Intel Xeon).", "phonopy, phonon dispersion from given force constants (18 atoms): 1 s on 1 vCPU (Intel Xeon).", "Together these used 37 vCPU-hours."]}}